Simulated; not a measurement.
{"formula": "Y3ScC2Se2", "space_group": "P3m1", "property": "Bader charges", "method": {"name": "r²SCAN, with Bader's analysis of the density", "program": "our DFT code", "known_error": "In our tests on over 100 crystals, our DFT code's and VASP's mean charges of an element differed by 0.01 e in the median, and by about 0.3 e at most, in perchlorates, where our DFT code's match a calculation with all the electrons."}, "notes": ["Sites are numbered by element in the order of the structure's list, and are given only where an element's atoms differ by 0.05 e or more.", "A Bader charge is not an oxidation state: in a salt it's usually smaller, and in an alloy it also counts how the atoms share the space.", "Our own script averages the atoms' charges, and gives any maximum of the density on a bond between two like atoms of a non-metal or metalloid to those atoms."], "caution": "The crystal's structure or ground state is in some doubt; see the notes after the results.", "values": {"mean_charges_e": {"Y": 1.85, "Sc": 1.77, "C": -2.27, "Se": -1.39}, "charges_of_unlike_sites_e": {"C1": -2.29, "C2": -2.24}, "mean_basin_volumes_Å3": {"Y": 14.4, "Sc": 10.7, "C": 21.0, "Se": 29.4}}, "structure": {"cell": {"a": 3.705, "c": 13.01}, "sites": [["Y", "1a", 0, 0, 0], ["Y", "1a", 0, 0, 0.3073], ["Y", "1b", "1/3", "2/3", 0.5132], ["Sc", "1b", "1/3", "2/3", 0.8064], ["C", "1c", "2/3", "1/3", 0.4105], ["C", "1c", "2/3", "1/3", 0.8985], ["Se", "1a", 0, 0, 0.668], ["Se", "1b", "1/3", "2/3", 0.154]], "relaxed_in": "r²SCAN", "starting_structure": "a calculated one from the Open Quantum Materials Database"}, "ground_state": {"method": "r²SCAN", "program": "our DFT code", "energy_above_hull_meV_per_atom": 32, "magnetic_order": "none"}, "notes_on_the_results": {"notes": ["The remaining notes are on the crystal's structure and ground state.", "In r²SCAN, a gap as narrow as this crystal's is often half the real one, or less."]}, "run_times": {"this_property": ["Our DFT code, r²SCAN single point with Bader charges (8 atoms, 300 k-points): 13 s on 4 vCPUs (AMD EPYC)."]}}